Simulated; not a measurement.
{"material": "a (110) superlattice of rock-salt SrO and BaO, with 2 and 2 planes of cations in turn, stress-free", "wanted": "its permittivity, soft modes and gap, as a capacitor's dielectric", "series": ["a (hkl) superlattice of rock-salt SrO and BaO, with 2 and 2 planes of cations in turn, stress-free: the layers' plane changes", "a (110) superlattice of rock-salt SrO and BaO, stress-free: the number of planes of each changes"], "method": "Plane-wave PAW DFT in VASP 6.6.1 (a patched build, r10), at 0 K and without spin, in a neutral periodic cell, Sr₄Ba₄O₈. It has a cutoff of 600 eV, mostly the GW potentials, a correction for Pulay stress, and 24 k-points, moved a quarter of a step off Γ. The learned potential PET-MAD searched for distortions from 34 shaken starts, and PBEsol relaxed its lowest minimum. Each functional relaxed the atoms and the lattice itself, and went on downhill wherever a vibration at Γ was unstable, alone or with a strain, whose stiffness was taken from the learned potential. So only distortions with this cell's period were tried. Force constants are by central differences: along all 45 directions in PBEsol, and along the soft and polar ones (13 in r²SCAN+rVV10 and 13 in the LDA) in the others, with PBEsol's between the rest. Optical permittivities and Born charges are by perturbation theory, which VASP doesn't have for meta-GGAs. So each permittivity that is labelled r²SCAN+rVV10 has that functional's structure and forces, but PBEsol's optical part and Born charges on that structure. For fields of 1 MV/cm, the atoms are relaxed at fixed strain under the field's forces on their zero-field Born charges, with the symmetry that the field leaves. Gaps are on a finer mesh through Γ. A hybrid's is for the r²SCAN+rVV10 structure, as PBEsol's gap there plus the hybrid's change from it on a coarse mesh. The dielectric-dependent hybrid is PBE0 with its share of exact exchange set to 1 over PBEsol's mean optical permittivity there.", "definitions": "Permittivities are relative and at fixed strain, for one domain with classical ions at 0 K, and have no part from moving walls, hopping defects or carriers. a, b and c are the conventional axes of the ideal rock-salt structure, as this cell deforms them. Where it shears them, values along a, b and c are along the three perpendicular directions that lie nearest to them. A mean is a third of the trace. A numerical range is for every force constant being 0.1 eV/Å² stiffer or softer, and a permittivity is given as over a value where a direction that carries a dipole is too flat to resolve. The permittivity between two fields is the change in electric displacement over the change in field, each applied to the relaxed cell. An axis's soft mode is the lowest transverse vibration that gives at least a tenth of the ions' permittivity along it, or else the one that gives most. Where several give about a tenth, a slight change in the forces can change which that is. A negative frequency is an imaginary one. A polar distortion is one that allows a polarisation which the ions on their ideal sites wouldn't, and may be only a dopant's off-centring. Shifts are from the nearest ideal sites, less the anions' mean shift. Their polarisation has no part from the electrons, and includes that of the atoms that move around a dopant or vacancy, which isn't ferroelectricity. Space groups hold within 0.012 Å, and coordinations are Hoppe's effective ones. A cell's framework is the bonds of the cations on Sr's sites, up to 1.3 times each one's mean length. The cell counts as its phase while it keeps most of the ideal framework's bonds, gains few others, and keeps roughly its shape, so it may be tilted, distorted, or rebuilt around a dopant.", "known_errors": ["Against measurements, where the first method is judged by marks that were set beforehand. In these checks alone, a cell with any polar distortion counts as having a 1/ε of 0, since none of the measured crystals is ferroelectric.", "1/ε of rock-salt oxides at room temperature, in r²SCAN+rVV10, PBEsol and the LDA: 4 values are off by a mean 20%, 32% and 29%, or with signs −18%, −32% and −27% (mark 20%). That passes.", "1/ε between undoped oxides or their axes, in r²SCAN+rVV10, PBEsol and the LDA: 20 changes are off by 23%, 24% and 26% of their mean size (mark 50%); the sign is right in 20, 20 and 20 of 20 (mark 80%). That passes. Scored again afterwards, with each polar cell's own permittivity: 20 changes are off by 24%, 26% and 26% of their mean size; the sign is right in 20, 19 and 20 of 20.", "The permittivity in a field has no check against measurements for such oxides.", "Undoped oxides' soft modes at room temperature, in r²SCAN+rVV10, PBEsol and the LDA: 11 values are off by a mean 17%, 27% and 15%, or with signs −14%, −27% and −9% (mark 15%). That misses.", "Undoped oxides' lattice constants at room temperature, in r²SCAN+rVV10, PBEsol and the LDA: 12 values are off by a mean 0.2%, 0.3% and 1.2%, or with signs −0.2%, −0.3% and −1.2% (mark 0.5%). That passes.", "Undoped oxides' optical permittivity, which for the first method is PBEsol's on its structure, in r²SCAN+rVV10, PBEsol and the LDA: 7 values are off by a mean 15%, 16% and 15%, or with signs 15%, 16% and 15% (mark 10%). That misses.", "Undoped oxides' gaps, mostly optical ones, in HSE06, the dielectric-dependent hybrid, r²SCAN+rVV10, PBEsol and the LDA: 18 values are off by a mean 8%, 6%, 29%, 42% and 40%, or with signs −2.6%, 3.0%, −29%, −42% and −40% (mark 10%); 11 changes are off by 38%, 20%, 38%, 48% and 43% of their mean size (mark 50%); the sign is right in 10, 11, 10, 9 and 10 of 11 (mark 80%). That passes.", "No superlattice has a check against measurements.", "A finer k-mesh moved a soft mode's force constant by up to 0.1 eV/Å² in rutile, anatase and SrTiO₃, which is about 3% of a permittivity of 100, and 30% of one of 1,000. Equivalent axes can differ by as much. Four cases were repeated whole on finer meshes, which moved their gaps by under 1%.", "In the first 63 repeats in Quantum ESPRESSO, with other potentials, PBEsol's 1/ε differed by a median 3%. Soft crystals differed more: KTaO₃'s permittivity was about 330 here and 2,500 there, and BaO's 109 and 75.", "The learned potential slightly favours polar forms. Of the first 135 cells that were searched again from another seed, two ended lower, by 1 and 4 meV per formula unit. "], "static_permittivity_normal_to_the_layers": {"r²SCAN+rVV10": 27.2, "PBEsol": 35.3, "LDA": 32.2}, "static_permittivity_along_a_b_c": {"r²SCAN+rVV10": [31.6, 31.6, 31.2], "PBEsol": [44.0, 44.0, 41.8], "LDA": [42.5, 42.5, 37.9]}, "mean_static_permittivity": {"r²SCAN+rVV10": 31.5, "PBEsol": 43.3, "LDA": 41.0}, "principal_static_permittivities": {"r²SCAN+rVV10": [27.2, 31.2, 36.1], "PBEsol": [35.3, 41.8, 52.7], "LDA": [32.2, 37.9, 52.9]}, "optical_permittivity_along_a_b_c": {"PBEsol on the r²SCAN+rVV10 structure": [4.09, 4.09, 4.14], "PBEsol": [4.1, 4.1, 4.15], "LDA": [4.11, 4.11, 4.18]}, "normal to the layers": {"static_permittivity's_numerical_range": {"r²SCAN+rVV10": [26.4, 28.0], "PBEsol": [33.9, 36.9], "LDA": [31.1, 33.4]}, "permittivity_between_fields_of_±1_MV_per_cm": {"r²SCAN+rVV10": 27.1, "PBEsol": 35.2, "LDA": 32.2}, "polarisation_gained_in_each_field_uC_per_cm2": {"r²SCAN+rVV10": [2.31, 2.31], "PBEsol": [3.03, 3.03], "LDA": [2.76, 2.76]}, "energy_stored_in_each_field_J_per_cm3": {"r²SCAN+rVV10": [1.15, 1.15], "PBEsol": [1.51, 1.51], "LDA": [1.38, 1.38]}}, "soft_mode_along_a_b_c_per_cm": {"r²SCAN+rVV10": [72, 72, 141], "PBEsol": [64, 64, 110], "LDA": [63, 63, 131]}, "its_share_of_the_ions'_permittivity": {"r²SCAN+rVV10": [0.22, 0.22, 0.86], "PBEsol": [0.3, 0.3, 0.17], "LDA": [0.36, 0.36, 0.86]}, "the_cell's_lowest_and_highest_optical_vibration_per_cm": {"PBEsol": [62, 381]}, "gap_eV": {"r²SCAN+rVV10": 2.58, "PBEsol": 2.11, "LDA": 1.94, "HSE06": 3.64, "dielectric-dependent hybrid": 4.3}, "dielectric-dependent_hybrid's_share_of_exact_exchange": 0.243, "space_group": {"r²SCAN+rVV10": "Pmmn", "PBEsol": "Pmmn", "LDA": "Pmmn"}, "a_b_c_A": {"r²SCAN+rVV10": [5.334, 5.334, 5.338], "PBEsol": [5.311, 5.311, 5.316], "LDA": [5.254, 5.254, 5.255]}, "angles_deg": {"r²SCAN+rVV10": [90.0, 90.0, 89.3], "PBEsol": [90.0, 90.0, 89.3], "LDA": [90.0, 90.0, 89.2]}, "volume_per_formula_unit_A3": {"r²SCAN+rVV10": 37.96, "PBEsol": 37.48, "LDA": 36.26}, "mean_polar_shift_of_Sr_along_a_b_c_A": {"r²SCAN+rVV10": [0.0, 0.0, 0.0], "PBEsol": [0.0, 0.0, 0.0], "LDA": [0.0, 0.0, 0.0]}, "what_explains_them_in_r²SCAN+rVV10": {"by_element": {"Sr": {"mean_bond_A": 2.607, "shortest_bond_A": 2.57, "coordination": 5.9, "largest_shift_A": 0.05, "mean_PBEsol_born_charge_along_a_b_c_e": [2.51, 2.51, 2.37]}, "Ba": {"mean_bond_A": 2.719, "shortest_bond_A": 2.672, "coordination": 5.9, "largest_shift_A": 0.04, "mean_PBEsol_born_charge_along_a_b_c_e": [2.69, 2.69, 2.91]}, "O": {"largest_shift_A": 0.15, "mean_PBEsol_born_charge_along_a_b_c_e": [-2.6, -2.6, -2.64]}}, "framework's_bonds": {"ideal": 48, "lost": 0, "new": 0}, "valence_edge": {"over_the_mean_potential_at_the_oxygen_cores_eV": 121.4, "elements'_shares": {"O": 0.85, "Ba": 0.13}}, "conduction_edge": {"over_the_mean_potential_at_the_oxygen_cores_eV": 123.98, "elements'_shares": {"Ba": 0.48, "Sr": 0.48}}}, "changes": {"from": "rock-salt SrO, stress-free", "1000 over the mean static permittivity": {"r²SCAN+rVV10": -26.9, "PBEsol": -27.8, "LDA": -29.7, "methods_agree_on_the_sign": "yes"}, "the gap, in eV": {"r²SCAN+rVV10": -1.17, "PBEsol": -1.08, "LDA": -1.17, "HSE06": -1.17, "dielectric-dependent hybrid": -1.32, "methods_agree_on_the_sign": "yes"}}, "r²SCAN+rVV10_structure": {"cell_A": [[0.0, 0.0, 5.338], [5.368, 5.368, 0.0], [-5.299, 5.299, 0.0]], "fractional_positions": {"Sr": "0.0000 0.0067 0.5000; 0.5000 0.2433 0.7500; 0.0000 0.0067 0.0000; 0.5000 0.2433 0.2500", "Ba": "0.0000 0.4948 0.0000; 0.0000 0.4948 0.5000; 0.5000 0.7552 0.7500; 0.5000 0.7552 0.2500", "O": "0.5000 0.0115 0.5000; 0.0000 0.2385 0.7500; 0.5000 0.4797 0.0000; 0.0000 0.2385 0.2500; 0.5000 0.0115 0.0000; 0.0000 0.7703 0.2500; 0.0000 0.7703 0.7500; 0.5000 0.4797 0.5000"}}, "run_times": ["a search with the learned potential PET-MAD, 3 runs (16 atoms): 40 to 47 s each on 16 vCPUs (AMD EPYC).", "PBEsol relaxation in VASP, 6 runs (16 atoms): 122 to 214 s each on 16 vCPUs (AMD EPYC).", "PBEsol forces on displaced atoms in VASP, 3 runs (16 atoms): 356 to 884 s each on 16 vCPUs (AMD EPYC).", "r²SCAN+rVV10 relaxation in VASP, 3 runs (16 atoms): 925 to 1,218 s each on 16 vCPUs (AMD EPYC).", "PBEsol permittivity and Born charges by perturbation theory in VASP, 4 runs (16 atoms): 752 to 1,070 s each on 16 vCPUs (AMD EPYC).", "r²SCAN+rVV10 forces on displaced atoms in VASP, 5 runs (16 atoms): 663 to 1,448 s each on 16 vCPUs (AMD EPYC).", "r²SCAN+rVV10 relaxation under constant forces in VASP (16 atoms): 990 s on 16 vCPUs (AMD EPYC).", "r²SCAN+rVV10 levels on a fine mesh in VASP (16 atoms): 416 s on 16 vCPUs (Intel Xeon).", "PBEsol relaxation under constant forces in VASP (16 atoms): 261 s on 16 vCPUs (AMD EPYC).", "PBEsol levels on a fine mesh in VASP, 4 runs (16 atoms): 141 to 211 s each on 16 vCPUs (AMD EPYC, Intel Xeon).", "LDA relaxation in VASP, 4 runs (16 atoms): 287 to 1,206 s each on 16 vCPUs (AMD EPYC).", "LDA forces on displaced atoms in VASP, 3 runs (16 atoms): 158 to 877 s each on 16 vCPUs (AMD EPYC, Intel Xeon).", "LDA permittivity and Born charges by perturbation theory in VASP (16 atoms): 734 s on 16 vCPUs (AMD EPYC).", "LDA relaxation under constant forces in VASP (16 atoms): 313 s on 16 vCPUs (AMD EPYC).", "LDA levels on a fine mesh in VASP (16 atoms): 137 s on 16 vCPUs (Intel Xeon).", "HSE06 single point in VASP, 3 runs (16 atoms): 338 to 448 s each on 32 vCPUs (AMD EPYC).", "dielectric-dependent hybrid single point in VASP (16 atoms): 405 s on 32 vCPUs (AMD EPYC)."]}